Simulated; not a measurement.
{"formula": "Ba4TeSe2S", "space_group": "Imma", "property": "electric field gradients and quadrupole couplings", "method": {"name": "r²SCAN+rVV10", "program": "dft", "known_error": "In our tests on 74 crystals, 83 quadrupole couplings of various elements lay typically 10% from the measured ones, and within 25% four times in five, though small ones can be far off."}, "notes": ["The gradients are for atoms at rest. Vzz is the tensor's principal value of largest size. A coupling is the size of eQVzz/h, for the isotope's tabulated quadrupole moment Q (Stone, IAEA, INDC(NDS)-0833, 2021). A site's number counts its element's sites in the structure's order.", "Spin–orbit coupling is left out, which can move the gradients at and beside Te. In our tests it moved some heavy elements' by next to nothing, and Bi's in Bi₂Se₃ by over half.", "The remaining notes are on the crystal's structure and ground state.", "The gap in r²SCAN+rVV10 is typically 20 to 30% too narrow, by our tests.", "With spin–orbit coupling a gap in r²SCAN+rVV10 is usually too narrow, so it needn't be nearer the real one than the gap without."], "structure": {"cell": {"a": 9.42, "b": 9.427, "c": 13.33}, "sites": [["Ba", "8h", 0, 0.01, 0.747], ["Ba", "8i", 0.2448, 0.25, 0.5047], ["Te", "4c", 0.25, 0.25, 0.25], ["Se", "4a", 0, 0, 0], ["Se", "4d", 0.25, 0.25, 0.75], ["S", "4b", 0, 0, 0.5]], "relaxed_in": "r²SCAN+rVV10", "starting_structure": "a calculated one from the Alexandria database"}, "values": {"sites": {"Ba1": {"Vzz_1e21_V_per_m2": 1.71, "asymmetry": 0.27, "isotope": "137Ba", "quadrupole_coupling_size_MHz": 9.77, "highest_NQR_line_MHz": 4.95}, "Ba2": {"Vzz_1e21_V_per_m2": -1.63, "asymmetry": 0.15, "isotope": "137Ba", "quadrupole_coupling_size_MHz": 9.3, "highest_NQR_line_MHz": 4.67}, "Te": {"Vzz_1e21_V_per_m2": -1.31, "asymmetry": 0.58}, "Se1": {"Vzz_1e21_V_per_m2": -1.14, "asymmetry": 0.55}, "Se2": {"Vzz_1e21_V_per_m2": 0.89, "asymmetry": 0.36}, "S": {"Vzz_1e21_V_per_m2": 0.58, "asymmetry": 0.29, "Vzz_axis": "at 49° to its shortest bond (to Ba)", "isotope": "33S", "quadrupole_coupling_size_MHz": 0.969, "highest_NQR_line_MHz": 0.491}}}, "ground_state": {"method": "r²SCAN+rVV10", "program": "dft", "energy_above_hull_meV_per_atom": 32, "magnetic_order": "none"}, "notes_on_the_results": {"notes": ["By Löwdin's projections, S's p orbital along the axis of Vzz holds 1.62 electrons, and the two across it 1.63 each on average. These counts move charge from anions to cations, so they compare only between sites with like neighbours, and to about 0.03 electron. In our tests an imbalance of under 0.2 electron followed the gradient poorly."]}, "run_times": {"this_property": ["r²SCAN+rVV10 single point with electric field gradients (16 atoms, 72 k-points): 19 s on 16 vCPUs (AMD EPYC).", "r²SCAN+rVV10 single point (16 atoms, 72 k-points): 21 s on 16 vCPUs (AMD EPYC).", "Together these used 11 vCPU-minutes."]}}